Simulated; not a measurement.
{"formula": "Pb2Fe(CN)6", "space_group": "P-3", "property": "refractive index and optical absorption", "method": {"name": "r²SCAN with spin–orbit coupling, by independent particles, with the shift that would give HSE06's gap without the coupling, and without excitons, local fields or phonons", "program": "dft", "known_error": "In our tests it missed 15 measured gaps of compounds of Tl, Pb or Bi by 0.4 eV on average, mostly too low, and eight refractive indices were 4% too high."}, "notes": ["Each transition is smeared by 0.1 eV, which limits how well an onset is placed.", "Local fields would lower the index and the absorption most for light polarised perpendicular to its layers. In our tests on four layered semiconductors, that index less the one within the layers was 0.2 to 0.6 too high, so a large birefringence may be half the real one, and a small one many times too small or of the wrong sign.", "The onsets share the error of HSE06's gap. In our tests on eight compounds of Cr, Fe, Co or Ni without moments, HSE06's gap was always wider than the measured one, by 0.5 to 2.3 eV, about as much as it lay above plain r²SCAN's.", "The remaining notes are on the crystal's structure and ground state.", "The gap in r²SCAN+rVV10 is typically 20 to 30% too narrow, by our tests.", "With spin–orbit coupling a gap in r²SCAN+rVV10 is usually too narrow, so it needn't be nearer the real one than the gap without."], "caution": "Some of these results are doubtful; see the notes after them.", "values": {"refractive_index_at_long_wavelengths": 2.02, "electronic_permittivity": 4.08, "refractive_index_at_589_nm": 2.08, "refractive_index_at_589_nm_by_polarisation": {"across c": 2.11, "along c": 2.01}, "birefringence_at_long_wavelengths": 0.095, "birefringence_at_589_nm": 0.104, "abbe_number": 23, "onset_of_direct_absorption_at_1_per_μm_eV": 4.31, "onset_above_band_gap_eV": 0.04, "onset_of_direct_absorption_at_10_per_μm_eV": 4.38, "direct_absorption_at_589_nm_per_μm": 0, "efficiency_of_an_ideal_solar_cell_0.5_μm_thick_by_direct_absorption_percent": 0.0}, "structure": {"cell": {"a": 7.121, "c": 5.27}, "sites": [["Pb", "2d", "1/3", "2/3", 0.3899], ["Fe", "1a", 0, 0, 0], ["C", "6g", 0.06, 0.2423, 0.8037], ["N", "6g", 0.0912, 0.3983, 0.6937]], "relaxed_in": "r²SCAN+rVV10", "starting_structure": "a calculated one from the Materials Project"}, "ground_state": {"method": "r²SCAN+rVV10", "program": "dft", "energy_above_hull_meV_per_atom": 207, "magnetic_order": "none"}, "notes_on_the_results": {"notes": ["Every transition is moved up by 1.00 eV, which without the coupling would make the least direct gap 4.77 eV, as in HSE06. The coupling narrows r²SCAN's least direct gap by 0.46 eV, to 3.31 eV, which the shift makes 4.31 eV. It narrows r²SCAN's band gap by 0.48 eV, and the same change turns the 4.75 eV in HSE06 into 4.27 eV.", "Up to 11 eV, the mean ε₂, smoothed by 0.1 eV, has peaks of 3.1 at 4.6 eV, 5.6 at 6.7 eV, 5.9 at 8.1 eV and 5.6 at 9.3 eV.", "Without the coupling, by the same functional and shift, absorption would reach 1 per μm at 4.77 eV, which is 0.02 eV above its band gap of 4.75 eV; the index at 589 nm would be 2.05; the Abbe number would be 26.2; a film's efficiency would be 0.0%.", "If this gap lies between the filled and the empty d levels of Fe, HSE06 may overstate it, since in pyrite it sets such levels over 1 eV farther apart than GW does (Zhang and Jiang, 2021, Front. Chem. 9, 747972). The onsets would then be too high, and the index too low."]}, "run_times": {"this_property": ["r²SCAN single point, 2 runs (15 atoms): 7 s (48 k-points) and 12 s (162 k-points) on 4 vCPUs (AMD EPYC).", "r²SCAN single point with band energies, 3 runs (15 atoms, 48 k-points): from 8 s (bands at 69 k-points) to 9 s (bands at 106 k-points) on 16 vCPUs (AMD EPYC), summing to 25 s.", "HSE06 single point with band energies (15 atoms, 36 k-points, bands at 5 k-points): 22 s on 16 vCPUs (AMD EPYC).", "r²SCAN+SOC single point with band energies (15 atoms, 48 k-points, with a search for the band edges over many further k-points): 15 s on 16 vCPUs (AMD EPYC).", "r²SCAN+SOC single point with independent-particle optics (15 atoms, 96 k-points, 2,592-point k-mesh for the optics, 108 empty bands): 43 min on 16 vCPUs (AMD EPYC).", "r²SCAN single point with independent-particle optics (15 atoms, 96 k-points, 2,592-point k-mesh for the optics, 54 empty bands): 1.9 min on 16 vCPUs (AMD EPYC).", "r²SCAN single point with independent-particle optics (15 atoms, 96 k-points, 54 empty bands, k·p interpolation between the k-points): 7.5 min on 4 vCPUs (AMD EPYC).", "Together these used 13 vCPU-hours."]}}